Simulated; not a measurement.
{"formula": "Mg2Si2As3P", "space_group": "C2", "property": "dielectric response", "method": {"name": "r²SCAN perturbation theory, at 0 K", "program": "dft", "known_error": "In our tests against measurements, in r²SCAN, electronic permittivities of main-group and closed-shell compounds were typically 4% too high (65 crystals), and static ones under 20 were 4% off (85, mostly measured at room temperature)."}, "notes": ["The indices and the reflectance, at normal incidence, hold well below the gap and above the vibrations, and the polarisability is by Clausius and Mossotti's relation. A single permittivity is a mean over directions, and the single index and the reflectance follow from the mean electronic permittivity. The principal indices are listed lowest first, and the birefringence is their spread.", "Tensors have x along a and y in the plane of a and b, and a Born tensor is that of the atom at its site's listed position, with a row for each direction of the field. An element's sites are numbered in the structure's order.", "The listed frequencies are harmonic, at Γ and transverse, with each degenerate set given once. Stability away from Γ wasn't calculated.", "The static permittivity is for a cell that keeps its shape, so it leaves out any part from a piezoelectric strain.", "The remaining notes are on the crystal's structure and ground state.", "The gap in r²SCAN is typically 20 to 30% too narrow, by our tests."], "caution": "Some of these results are doubtful; see the notes after them.", "structure": {"cell": {"a": 12.021, "b": 5.885, "c": 5.848, "beta": 118.53}, "sites": [["Mg", "4c", 0.1212, 0, 0.8647], ["Si", "4c", 0.123, 0.4879, 0.3785], ["As", "2a", 0, 0.7033, 0], ["As", "4c", 0.2501, 0.741, 0.715], ["P", "2b", 0, 0.2852, 0.5]], "relaxed_in": "r²SCAN", "starting_structure": "a calculated one from the Open Quantum Materials Database"}, "values": {"static_permittivity": 10.7, "electronic_permittivity": 8.46, "ionic_permittivity": 2.21, "refractive_index": 2.91, "principal_refractive_indices": [2.884, 2.886, 2.954], "birefringence": 0.07, "reflectance_below_the_gap": 0.238, "electronic_polarisability_Å3_per_formula_unit": 30.9, "static_permittivity_tensor": [[10.8, 0, 0.1], [0, 10.6, 0], [0.1, 0, 10.7]], "electronic_permittivity_tensor": [[8.64, 0, 0.17], [0, 8.32, 0], [0.17, 0, 8.42]], "born_charges_e": [{"site": "Mg", "mean": 1.95, "tensor": [[1.76, -0.08, -0.19], [0.11, 2.12, -0.19], [-0.2, 0.18, 1.98]]}, {"site": "Si", "mean": 2.16, "tensor": [[2.23, 0.27, 0.12], [-0.23, 2.09, 0.43], [0.07, -0.49, 2.15]]}, {"site": "As1", "mean": -1.97, "tensor": [[-1.86, 0, 0.12], [0, -1.96, 0], [0.05, 0, -2.1]]}, {"site": "As2", "mean": -1.97, "tensor": [[-1.85, 0.01, -0.06], [-0.07, -2.1, -0.06], [-0.01, 0.02, -1.96]]}, {"site": "P", "mean": -2.31, "tensor": [[-2.41, 0, 0.13], [0, -2.28, 0], [0.22, 0, -2.25]]}], "infrared_active_frequencies_cm-1": [93, 94, 134, 140, 150, 158, 200, 224, 256, 268, 280, 285, 292, 322, 323, 370, 382, 392, 393, 438, 452], "permittivity_that_each_adds": [0.0, 0.0, 0.0, 0.0, 0.0, 0.0, 0.02, 0.01, 0.0, 0.34, 0.15, 0.27, 0.17, 0.04, 0.15, 0.3, 0.07, 0.12, 0.11, 0.18, 0.26], "other_optical_frequencies_cm-1": [], "highest_polar_longitudinal_frequency_cm-1": 475}, "ground_state": {"method": "r²SCAN", "program": "dft", "energy_above_hull_meV_per_atom": 2, "magnetic_order": "none"}, "notes_on_the_results": {"notes": ["The k-mesh may be coarse for the vibrations. It wasn't refined further, since a small error in their forces would change the static permittivity by under 4%.", "Of the 2.21 that the ions add to the mean permittivity, 0.34 comes from the vibration at 268 cm⁻¹ (kinetic energy 65% Mg and 32% As), 0.30 from that at 370 cm⁻¹ (73% Si and 24% As) and 0.27 from that at 285 cm⁻¹ (80% Mg and 14% As). The polar vibrations' mean frequency, weighted by what each adds and taken over inverse squares, is 327 cm⁻¹. That leaves out those under 268 cm⁻¹, which together add only 0.04.", "The lowest optical vibration's kinetic energy is 72% As and 19% Mg, and the highest one's 49% Si and 49% P."]}, "run_times": {"this_property": ["r²SCAN DFPT Γ-point phonons, permittivity and Born charges with their ground state (8 atoms, 75 k-points, 144-point k-mesh for the field's response in a reduced basis): 6.1 min on 16 vCPUs (Intel Xeon)."]}}